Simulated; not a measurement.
{"material": "amorphous SiO₂/largely crystalline HfO₂ with an oxide layer of 50% P and 50% Y", "family": "dipole layers between amorphous silica and largely crystalline hafnia", "design": {"dopant": "P", "codopant": "Y", "share": 50}, "added_cations_1e14_per_cm2": {"P": 3.63, "Y": 3.63}, "method": "Learned potentials made this structure. NEP89 quenched the two films, and PET-MAD relaxed them, and then, with every mass set to 25 u, melted the middle of the stack at 5000 K, held it at 3200 K for 4.5 ps, cooled it to 1400 K in 9 ps and then to 100 K, and relaxed it. r²SCAN at 500 eV (PAW, Γ point, dipole correction) then relaxed it for up to 12 steps, towards 0.12 eV/Å. Atoms tagged 0 stayed where the potentials put them, and those tagged 2 moved as one body. A threshold shift is the vacuum step of a blank, which is the same stack with a layer of HfO₂, less this stack's. In trials with P alone, no chain of bonds joined the silica to the hafnia in 3 of 16 cells. The shift of such a cell is that of two separate faces with the oxide between them, and not of a bonded gate stack.", "check_against_measurements": "This method missed its check: for six elements, differences between mean shifts were 0.32 V off, where 0.25 was allowed and predicting no change gives 0.44. That supports a large change's direction, and not its size. The other quantities are unchecked. No measured shift was compared for P. Measured with Y alone, in other stacks: −0.14 V for 0.1 nm of its oxide, and −0.22 V for 0.7 nm (Zheng et al., IEEE Transactions on Electron Devices, 2022).", "limits": "There is no silicon channel, gate metal or fixed charge, and the layer was put at the interface by hand. The potentials have no explicit long-range electrostatics. PET-MAD's energies favour large dipoles more than r²SCAN's do, so it probably exaggerates differences between layers. The slab's free faces can set its gap.", "note": "This is one small glass. Its step scatters by about 0.8 V from glass to glass, so only the mean of many is a prediction. A state's shares are as the DFT code divides it among the atoms, and another division would give other shares.", "caution": "Some of these results are doubtful; see the notes after them.", "zero_of_the_shifts": "The blank only adds HfO₂ to HfO₂, which should shift nothing, yet its vacuum step lies 0.26 ± 0.05 V from that of the stack with no layer, for an unknown cause. So the zero of these shifts is unsure by about that much, and those from the blank were mostly more negative than the measured ones.", "threshold_shift_of_all_cells_V": {"mean": -0.352, "standard_error": 0.103, "cells": 126, "mean_from_the_stack_with_no_layer": -0.091}, "r2SCAN": {"vacuum_step_hafnia_less_silica_eV": -2.846, "slab_gap_eV": 2.775, "highest_filled_state_shares": {"O": 0.95, "Si": 0.03, "Hf": 0.0, "Y": 0.01, "P": 0.0}, "lowest_empty_state_shares": {"O": 0.39, "Si": 0.0, "Hf": 0.61, "Y": 0.0, "P": 0.0}, "threshold_shift_V": 1.792, "largest_force_left_eV_per_angstrom": 0.106, "dopants": {"P": {"effective_coordination_number": 3.93, "oxygen_bond_angstrom": 1.54, "share_of_its_oxygens_on_Si": 0.06, "share_of_its_oxygens_on_Hf": 0.75}, "Y": {"effective_coordination_number": 4.06, "oxygen_bond_angstrom": 2.18, "share_of_its_oxygens_on_Si": 0.53, "share_of_its_oxygens_on_Hf": 0.27}}, "Si_O_Si_bridges": 43, "oxygens_on_one_Si": 10, "O_O_bonds": 0}, "structure_from_the_learned_potentials": {"cell_angstrom": [10.5, 10.5, 30.0], "elements": "O Si O O O Si Si Si Si O O Si O O Si O O Si O O O Si O O O O O Si Si Si O O O O O Si O Si O Si O O O Si Si O O O Si Si O O Si O Si O O O O O O Si O O Si O O O O O O Si Hf O O Hf O Hf O Hf O O Hf O Hf O O O O O Hf Hf Hf O O Hf O O O Hf O Hf O Hf O O O O Hf Hf Hf Hf O Hf O O O Hf O O O O O Hf O Hf O O O O Hf O O O O Hf O O O O O Hf O O Y O P O P P O O O O Y O Y O Y O O P O O O O O O", "tags": "000101101000011110101101111000110100010111000001100111101000011001010111222211211122221111112221221122221111221112222112212122111112211121222211111111111111111111111111", "positions_angstrom": [[9.705, 2.914, 5.372], [5.353, 4.503, 6.782], [2.316, 9.972, 5.896], [1.921, 2.862, 11.117], [0.91, 6.389, 7.712], [9.126, 5.503, 12.033], [5.792, 9.063, 10.958], [0.956, 6.766, 6.113], [1.508, 3.548, 14.888], [6.154, 0.969, 7.978], [7.594, 1.298, 5.81], [10.492, 2.656, 8.522], [0.578, 3.699, 7.426], [6.45, 3.269, 10.511], [3.15, 3.419, 10.046], [1.916, 7.198, 10.251], [2.307, 9.828, 10.179], [9.18, 1.547, 6.148], [5.417, 10.494, 10.311], [6.654, 5.392, 6.403], [7.026, 8.46, 10.105], [2.757, 8.455, 10.954], [1.204, 1.643, 8.9], [2.507, 8.342, 12.549], [7.221, 1.562, 12.216], [4.352, 0.77, 13.981], [0.136, 4.807, 11.868], [7.882, 5.614, 7.409], [3.874, 9.891, 6.433], [2.011, 6.292, 8.898], [9.062, 6.28, 13.417], [6.343, 6.022, 10.14], [5.508, 2.968, 6.265], [1.969, 2.031, 14.748], [10.183, 0.298, 5.799], [0.75, 9.684, 6.362], [4.953, 0.424, 5.73], [7.6, 7.002, 9.745], [9.308, 1.839, 7.747], [0.335, 3.292, 11.289], [10.345, 0.035, 10.433], [10.14, 2.1, 12.122], [0.666, 5.363, 5.29], [6.073, 1.426, 6.412], [3.725, 6.947, 6.595], [9.153, 5.271, 6.564], [5.13, 4.514, 8.404], [2.329, 4.679, 9.262], [7.39, 0.125, 12.941], [10.303, 4.247, 6.105], [4.221, 5.457, 6.138], [10.044, 3.373, 9.864], [1.067, 0.048, 9.365], [6.372, 9.447, 12.402], [6.312, 4.515, 9.532], [3.804, 10.355, 7.997], [4.076, 4.082, 11.165], [2.442, 7.147, 5.659], [4.506, 8.368, 6.358], [0.769, 9.697, 7.995], [0.193, 8.203, 5.896], [6.907, 3.153, 12.086], [2.511, 4.32, 13.833], [7.91, 7.113, 8.059], [4.909, 0.551, 8.947], [7.06, 0.172, 14.505], [7.689, 4.542, 8.63], [3.955, 2.046, 9.414], [3.37, 6.848, 8.192], [1.005, 0.022, 12.865], [8.821, 6.465, 10.701], [10.237, 0.46, 12.026], [0.888, 6.672, 24.272], [0.88, 2.669, 22.704], [0.888, 5.195, 22.888], [4.386, 1.418, 24.284], [1.058, 9.127, 18.984], [2.732, 10.062, 19.282], [2.638, 5.521, 24.704], [0.914, 2.326, 20.653], [4.485, 0.911, 18.812], [6.462, 6.692, 20.555], [6.135, 4.081, 23.178], [6.138, 0.269, 24.71], [0.884, 1.414, 24.284], [7.884, 10.448, 22.889], [6.079, 9.107, 21.058], [2.702, 3.807, 21.068], [1.273, 6.155, 19.997], [6.732, 1.488, 16.792], [6.192, 5.158, 19.214], [4.6, 2.207, 20.622], [7.886, 6.67, 24.274], [4.383, 7.918, 22.696], [0.886, 10.45, 22.882], [9.891, 5.134, 19.396], [2.635, 2.711, 24.658], [7.881, 2.671, 22.698], [8.025, 3.624, 16.313], [5.468, 0.36, 15.612], [6.138, 7.961, 24.652], [7.885, 1.419, 24.282], [4.387, 10.446, 22.895], [2.636, 4.079, 23.182], [9.769, 1.278, 20.571], [6.031, 3.68, 17.824], [2.697, 8.832, 21.03], [9.438, 6.838, 20.356], [6.136, 9.332, 23.18], [9.635, 9.335, 23.168], [4.215, 7.808, 16.769], [2.589, 4.84, 19.35], [4.193, 1.926, 16.469], [4.387, 6.665, 24.279], [2.63, 7.964, 24.649], [9.628, 2.715, 24.66], [7.882, 7.92, 22.689], [0.664, 8.018, 20.557], [1.23, 6.575, 15.35], [9.637, 5.526, 24.702], [4.385, 5.194, 22.889], [5.815, 3.48, 13.209], [9.636, 7.966, 24.639], [4.642, 7.747, 20.6], [4.383, 2.667, 22.699], [2.635, 9.332, 23.174], [2.238, 1.141, 17.905], [0.88, 3.629, 19.121], [9.542, 3.86, 20.996], [8.076, 5.244, 18.757], [7.872, 8.172, 20.541], [9.637, 0.271, 24.7], [6.136, 5.519, 24.702], [9.572, 9.19, 21.099], [4.077, 8.595, 18.846], [8.041, 2.216, 20.597], [2.631, 0.269, 24.703], [4.239, 5.901, 19.716], [7.886, 5.198, 22.887], [0.888, 7.92, 22.685], [6.133, 2.712, 24.653], [9.634, 4.083, 23.183], [6.008, 3.818, 20.791], [6.287, 1.278, 20.803], [2.656, 6.461, 13.601], [8.091, 7.227, 16.349], [7.228, 2.829, 17.312], [3.71, 9.604, 16.111], [7.071, 7.834, 17.246], [1.465, 5.781, 16.625], [6.113, 8.868, 16.552], [4.395, 8.235, 10.853], [1.998, 4.325, 16.372], [2.614, 1.148, 20.651], [3.845, 2.81, 12.952], [3.663, 3.131, 18.701], [9.03, 5.376, 15.35], [8.145, 4.203, 12.158], [2.396, 10.454, 14.381], [2.582, 6.377, 17.535], [7.647, 8.456, 18.527], [3.622, 1.811, 17.84], [10.492, 3.957, 14.804], [8.057, 2.51, 18.618], [4.052, 6.931, 15.084], [0.117, 5.693, 17.381], [5.948, 6.774, 17.659], [8.924, 10.228, 12.627]]}, "structure_after_r2SCAN": {"cell_angstrom": [10.5, 10.5, 30.0], "elements": "O Si O O O Si Si Si Si O O Si O O Si O O Si O O O Si O O O O O Si Si Si O O O O O Si O Si O Si O O O Si Si O O O Si Si O O Si O Si O O O O O O Si O O Si O O O O O O Si Hf O O Hf O Hf O Hf O O Hf O Hf O O O O O Hf Hf Hf O O Hf O O O Hf O Hf O Hf O O O O Hf Hf Hf Hf O Hf O O O Hf O O O O O Hf O Hf O O O O Hf O O O O Hf O O O O O Hf O O Y O P O P P O O O O Y O Y O Y O O P O O O O O O", "tags": "000101101000011110101101111000110100010111000001100111101000011001010111222211211122221111112221221122221111221112222112212122111112211121222211111111111111111111111111", "positions_angstrom": [[9.705, 2.914, 5.372], [5.353, 4.503, 6.782], [2.316, 9.972, 5.896], [1.925, 2.868, 11.108], [0.91, 6.389, 7.712], [9.148, 5.522, 11.975], [5.796, 9.068, 10.952], [0.956, 6.766, 6.113], [1.485, 3.555, 14.832], [6.154, 0.969, 7.978], [7.594, 1.298, 5.81], [10.492, 2.656, 8.522], [0.578, 3.699, 7.426], [6.439, 3.304, 10.521], [3.154, 3.43, 10.036], [1.93, 7.197, 10.263], [2.302, 9.847, 10.165], [9.18, 1.547, 6.148], [5.415, 10.498, 10.312], [6.654, 5.392, 6.403], [7.041, 8.469, 10.121], [2.762, 8.48, 10.924], [1.204, 1.643, 8.9], [2.524, 8.411, 12.524], [7.209, 1.588, 12.181], [4.344, 0.794, 13.916], [0.157, 4.822, 11.84], [7.882, 5.614, 7.409], [3.874, 9.891, 6.433], [2.011, 6.292, 8.898], [9.084, 6.35, 13.329], [6.348, 6.038, 10.139], [5.508, 2.968, 6.265], [1.935, 2.036, 14.717], [10.183, 0.298, 5.799], [0.75, 9.684, 6.362], [4.953, 0.424, 5.73], [7.605, 7.014, 9.728], [9.308, 1.839, 7.747], [0.343, 3.298, 11.276], [10.319, 0.051, 10.402], [10.133, 2.116, 12.113], [0.666, 5.363, 5.29], [6.073, 1.426, 6.412], [3.725, 6.947, 6.595], [9.153, 5.271, 6.564], [5.13, 4.514, 8.404], [2.324, 4.682, 9.259], [7.376, 0.156, 12.906], [10.303, 4.247, 6.105], [4.221, 5.457, 6.138], [10.043, 3.38, 9.86], [1.055, 0.055, 9.351], [6.348, 9.469, 12.406], [6.312, 4.536, 9.524], [3.804, 10.355, 7.997], [4.056, 4.132, 11.16], [2.442, 7.147, 5.659], [4.506, 8.368, 6.358], [0.769, 9.697, 7.995], [0.193, 8.203, 5.896], [6.919, 3.183, 12.079], [2.497, 4.327, 13.79], [7.91, 7.113, 8.059], [4.909, 0.551, 8.947], [7.065, 0.253, 14.474], [7.689, 4.542, 8.63], [3.96, 2.054, 9.433], [3.37, 6.848, 8.192], [0.972, 0.022, 12.815], [8.845, 6.457, 10.642], [10.209, 0.477, 11.988], [0.864, 6.868, 24.108], [0.856, 2.866, 22.54], [0.864, 5.392, 22.724], [4.362, 1.614, 24.12], [1.051, 9.295, 18.807], [2.724, 10.222, 19.098], [2.614, 5.718, 24.54], [0.912, 2.501, 20.498], [4.48, 1.077, 18.66], [6.443, 6.875, 20.392], [6.112, 4.278, 23.014], [6.114, 0.466, 24.546], [0.861, 1.611, 24.12], [7.86, 10.645, 22.726], [6.058, 9.286, 20.897], [2.669, 3.999, 20.914], [1.243, 6.337, 19.834], [6.72, 1.569, 16.744], [6.159, 5.318, 19.068], [4.584, 2.391, 20.46], [7.863, 6.867, 24.111], [4.359, 8.115, 22.532], [0.862, 10.646, 22.718], [9.86, 5.31, 19.237], [2.611, 2.908, 24.494], [7.858, 2.868, 22.534], [7.936, 3.727, 16.161], [5.459, 0.449, 15.535], [6.115, 8.158, 24.488], [7.862, 1.616, 24.118], [4.363, 10.643, 22.731], [2.612, 4.276, 23.018], [9.759, 1.465, 20.466], [6.026, 3.763, 17.772], [2.673, 9.038, 20.873], [9.412, 7.031, 20.172], [6.112, 9.529, 23.016], [9.611, 9.532, 23.004], [4.163, 7.896, 16.632], [2.552, 5.017, 19.168], [4.202, 2.105, 16.334], [4.363, 6.862, 24.115], [2.606, 8.16, 24.485], [9.605, 2.912, 24.496], [7.858, 8.117, 22.525], [0.64, 8.202, 20.385], [1.215, 6.602, 15.165], [9.613, 5.723, 24.538], [4.362, 5.391, 22.725], [5.831, 3.513, 13.209], [9.613, 8.163, 24.475], [4.623, 7.915, 20.448], [4.359, 2.864, 22.535], [2.611, 9.529, 23.01], [2.231, 1.332, 17.769], [0.852, 3.798, 18.981], [9.514, 4.055, 20.85], [8.042, 5.419, 18.611], [7.846, 8.353, 20.354], [9.614, 0.468, 24.536], [6.113, 5.716, 24.539], [9.546, 9.37, 20.933], [4.059, 8.738, 18.707], [8.038, 2.4, 20.452], [2.608, 0.466, 24.539], [4.202, 6.07, 19.572], [7.862, 5.395, 22.723], [0.865, 8.117, 22.522], [6.109, 2.909, 24.489], [9.61, 4.28, 23.019], [5.996, 4.012, 20.678], [6.274, 1.474, 20.646], [2.667, 6.46, 13.41], [8.047, 7.313, 16.185], [7.213, 2.928, 17.205], [3.648, 9.718, 16.091], [7.032, 7.933, 17.071], [1.431, 5.857, 16.46], [6.065, 8.951, 16.376], [4.4, 8.239, 10.832], [1.976, 4.397, 16.302], [2.6, 1.319, 20.501], [3.866, 2.841, 12.92], [3.647, 3.303, 18.568], [9.005, 5.439, 15.222], [8.164, 4.227, 12.164], [2.378, 10.451, 14.287], [2.533, 6.497, 17.373], [7.605, 8.582, 18.34], [3.619, 1.987, 17.696], [10.473, 3.984, 14.763], [8.11, 2.66, 18.476], [3.98, 7.049, 14.947], [0.084, 5.811, 17.226], [5.907, 6.878, 17.503], [8.897, 10.243, 12.586]]}, "notes_on_the_results": {"known_limit": "The melt's height was fixed by an assumed volume for each oxide, mostly near its crystal's, so the added thickness largely repeats that input, and says little about which volumes suit a glass. Also, the blank's own HfO₂ opens about two Si–O–Si bridges a cell, and leaves about four more oxygens on one Si, so a gain in bridges against the blank needn't mean that a layer makes any. "}, "run_times": ["melt and quench of 2 cells with the learned potential PET-MAD, 64 runs (168 atoms): 2,067 to 4,628 s each on 4 vCPUs (AMD EPYC, Intel Xeon).", "r²SCAN relaxation, 128 runs (168 atoms): 126 to 1,154 s each on 16 vCPUs (AMD EPYC, Intel Xeon).", "HSE06 single point, 4 runs (168 atoms): 426 to 1,003 s each on 16 vCPUs (AMD EPYC, Intel Xeon)."]}